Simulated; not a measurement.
{"formula": "Ta8Nb", "space_group": "I4/mmm", "property": "Bader charges", "method": {"name": "r²SCAN, with Bader's analysis of the density", "program": "our DFT code", "known_error": "In our tests on over 100 crystals, our DFT code's and VASP's mean charges of an element differed by 0.01 e in the median, and by about 0.3 e at most, in perchlorates, where our DFT code's match a calculation with all the electrons."}, "notes": ["A Bader charge is not an oxidation state: in a salt it's usually smaller, and in an alloy it also counts how the atoms share the space.", "Our own script averages the atoms' charges, and gives any maximum of the density on a bond between two like atoms of a non-metal or metalloid to those atoms.", "Electrons between the atoms, as in an electride, count as an atom's unless the density has a maximum there.", "The values leave out spin–orbit coupling."], "structure": {"cell": {"a": 9.913, "c": 3.303}, "sites": [["Ta", "8h", 0.3336, 0.3336, 0], ["Ta", "8i", 0.334, 0, 0], ["Nb", "2a", 0, 0, 0]], "relaxed_in": "r²SCAN", "starting_structure": "a calculated one from the Alexandria database"}, "values": {"mean_charges_e": {"Ta": -0.02, "Nb": 0.13}, "mean_basin_volumes_Å3": {"Ta": 18.2, "Nb": 17.0}}, "ground_state": {"method": "r²SCAN", "program": "our DFT code", "energy_above_hull_meV_per_atom": 8, "magnetic_order": "none"}, "run_times": {"this_property": ["Our DFT code, r²SCAN single point with Bader charges (9 atoms, 648 k-points): 53 s on 4 vCPUs (AMD EPYC)."]}}